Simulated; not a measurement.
{"series": "Responses to fields and strains: Hf0.5Zr0.5O2 with n Sr on cation sites and n W on cation sites, in a cell of 32 formula units, stress-free", "what_changes": "the number n", "about": "These values are gathered from the members' own records, and the series may have further members that aren't given here. A pair of members is compared in the methods that have both. The methods disagree on it if two put it in opposite orders, each by more than any stated margin, and it's otherwise too close to tell if one is within that margin. Signs are counted likewise. A percentage is null where the mean size is within the margin. Agreement between methods doesn't show that they're right.", "quantities": [{"quantity": "the polar phase's mean static permittivity", "methods_and_checks": ["DFT, for one domain at 0 K, from structures that the learned potential PET-MAD proposed. Each functional has its own relaxations. Against measurements, the static permittivity of stress-free cells in r²SCAN+rVV10 had errors of −31 to +145% (8 values) in HfO2 and its alloys and −11 to +27% (6 values) in ZrO2 and its alloys."], "members": [{"member": "n = 0 (Hf16Zr16O64)", "r²SCAN+rVV10": 22.9, "r²SCAN": 23.6, "PBEsol": 24.2, "LDA": 22.7, "HSE06": 22.7}, {"member": "n = 1 (Hf15Zr15SrWO64)", "r²SCAN+rVV10": 24.1, "r²SCAN": 25.2, "PBEsol": 25.5, "LDA": 23.7, "HSE06": 24.4}, {"member": "n = 2 (Hf14Zr14Sr2W2O64)", "r²SCAN+rVV10": 25.7, "r²SCAN": 27.2, "PBEsol": 27.0, "LDA": 25.0, "HSE06": 26.6}], "agreement": {"margin": 0.2, "all methods": {"on_each_member's_sign": {"agree": 3, "disagree": 0}, "on_each_pair's_order": {"agree": 3, "disagree": 0}}, "r²SCAN against r²SCAN+rVV10": {"on_each_member's_sign": {"agree": 3, "disagree": 0}, "on_each_pair's_order": {"agree": 3, "disagree": 0}, "mean_difference": 1.1, "mean_absolute_difference_as_percent_of_the_mean_size": 4.5, "mean_absolute_difference_in_changes_between_members_as_percent_of_their_mean_size": 28.6}, "PBEsol against r²SCAN+rVV10": {"on_each_member's_sign": {"agree": 3, "disagree": 0}, "on_each_pair's_order": {"agree": 3, "disagree": 0}, "mean_difference": 1.33, "mean_absolute_difference_as_percent_of_the_mean_size": 5.5, "mean_absolute_difference_in_changes_between_members_as_percent_of_their_mean_size": 3.6}, "LDA against r²SCAN+rVV10": {"on_each_member's_sign": {"agree": 3, "disagree": 0}, "on_each_pair's_order": {"agree": 3, "disagree": 0}, "mean_difference": -0.433, "mean_absolute_difference_as_percent_of_the_mean_size": 1.8, "mean_absolute_difference_in_changes_between_members_as_percent_of_their_mean_size": 17.9}, "HSE06 against r²SCAN+rVV10": {"on_each_member's_sign": {"agree": 3, "disagree": 0}, "on_each_pair's_order": {"agree": 3, "disagree": 0}, "mean_difference": 0.333, "mean_absolute_difference_as_percent_of_the_mean_size": 1.9, "mean_absolute_difference_in_changes_between_members_as_percent_of_their_mean_size": 39.3}}}, {"quantity": "the polar phase's e33, in C/m²", "methods_and_checks": ["DFT, for one domain at 0 K, from structures that the learned potential PET-MAD proposed. Each functional has its own relaxations. Signs are for an axis along the polarisation, as counted from the fluorite structure. This quantity wasn't checked against measurements in HfO2 or ZrO2."], "members": [{"member": "n = 0 (Hf16Zr16O64)", "r²SCAN+rVV10": -1.52, "r²SCAN": -1.37, "PBEsol": -1.44, "LDA": -1.61, "HSE06": -1.35}, {"member": "n = 1 (Hf15Zr15SrWO64)", "r²SCAN+rVV10": -1.69, "r²SCAN": -1.66, "PBEsol": -1.56, "LDA": -1.71, "HSE06": -1.65}, {"member": "n = 2 (Hf14Zr14Sr2W2O64)", "r²SCAN+rVV10": -1.8, "r²SCAN": -1.81, "PBEsol": -1.62, "LDA": -1.75, "HSE06": -1.83}], "agreement": {"margin": 0.015, "all methods": {"on_each_member's_sign": {"agree": 3, "disagree": 0}, "on_each_pair's_order": {"agree": 3, "disagree": 0}}, "r²SCAN against r²SCAN+rVV10": {"on_each_member's_sign": {"agree": 3, "disagree": 0}, "on_each_pair's_order": {"agree": 3, "disagree": 0}, "mean_difference": 0.0567, "mean_absolute_difference_as_percent_of_the_mean_size": 3.8, "mean_absolute_difference_in_changes_between_members_as_percent_of_their_mean_size": 57.1}, "PBEsol against r²SCAN+rVV10": {"on_each_member's_sign": {"agree": 3, "disagree": 0}, "on_each_pair's_order": {"agree": 3, "disagree": 0}, "mean_difference": 0.13, "mean_absolute_difference_as_percent_of_the_mean_size": 7.8, "mean_absolute_difference_in_changes_between_members_as_percent_of_their_mean_size": 35.7}, "LDA against r²SCAN+rVV10": {"on_each_member's_sign": {"agree": 3, "disagree": 0}, "on_each_pair's_order": {"agree": 3, "disagree": 0}, "mean_difference": -0.02, "mean_absolute_difference_as_percent_of_the_mean_size": 3.2, "mean_absolute_difference_in_changes_between_members_as_percent_of_their_mean_size": 50.0}, "HSE06 against r²SCAN+rVV10": {"on_each_member's_sign": {"agree": 3, "disagree": 0}, "on_each_pair's_order": {"agree": 3, "disagree": 0}, "mean_difference": 0.06, "mean_absolute_difference_as_percent_of_the_mean_size": 4.8, "mean_absolute_difference_in_changes_between_members_as_percent_of_their_mean_size": 71.4}}}, {"quantity": "the polar phase's d33 with its plane clamped, in pm/V", "methods_and_checks": ["DFT, for one domain at 0 K, from structures that the learned potential PET-MAD proposed. Each functional has its own relaxations. Signs are for an axis along the polarisation, as counted from the fluorite structure. This quantity wasn't checked against measurements in HfO2 or ZrO2."], "members": [{"member": "n = 0 (Hf16Zr16O64)", "r²SCAN+rVV10": -3.88, "r²SCAN": -3.48, "PBEsol": -3.82, "LDA": -4.16, "HSE06": -3.32}, {"member": "n = 1 (Hf15Zr15SrWO64)", "r²SCAN+rVV10": -4.65, "r²SCAN": -4.53, "PBEsol": -4.45, "LDA": -4.72, "HSE06": -4.42}, {"member": "n = 2 (Hf14Zr14Sr2W2O64)", "r²SCAN+rVV10": -5.22, "r²SCAN": -5.21, "PBEsol": -4.83, "LDA": -5.09, "HSE06": -5.16}], "agreement": {"margin": 0.05, "all methods": {"on_each_member's_sign": {"agree": 3, "disagree": 0}, "on_each_pair's_order": {"agree": 3, "disagree": 0}}, "r²SCAN against r²SCAN+rVV10": {"on_each_member's_sign": {"agree": 3, "disagree": 0}, "on_each_pair's_order": {"agree": 3, "disagree": 0}, "mean_difference": 0.177, "mean_absolute_difference_as_percent_of_the_mean_size": 3.9, "mean_absolute_difference_in_changes_between_members_as_percent_of_their_mean_size": 29.1}, "PBEsol against r²SCAN+rVV10": {"on_each_member's_sign": {"agree": 3, "disagree": 0}, "on_each_pair's_order": {"agree": 3, "disagree": 0}, "mean_difference": 0.217, "mean_absolute_difference_as_percent_of_the_mean_size": 4.7, "mean_absolute_difference_in_changes_between_members_as_percent_of_their_mean_size": 24.6}, "LDA against r²SCAN+rVV10": {"on_each_member's_sign": {"agree": 3, "disagree": 0}, "on_each_pair's_order": {"agree": 3, "disagree": 0}, "mean_difference": -0.0733, "mean_absolute_difference_as_percent_of_the_mean_size": 3.5, "mean_absolute_difference_in_changes_between_members_as_percent_of_their_mean_size": 30.6}, "HSE06 against r²SCAN+rVV10": {"on_each_member's_sign": {"agree": 3, "disagree": 0}, "on_each_pair's_order": {"agree": 3, "disagree": 0}, "mean_difference": 0.283, "mean_absolute_difference_as_percent_of_the_mean_size": 6.2, "mean_absolute_difference_in_changes_between_members_as_percent_of_their_mean_size": 37.3}}}, {"quantity": "the tetragonal phase's mean static permittivity", "methods_and_checks": ["DFT, for one domain at 0 K, from structures that the learned potential PET-MAD proposed. Each functional has its own relaxations. Against measurements, the static permittivity of stress-free cells in r²SCAN+rVV10 had errors of −31 to +145% (8 values) in HfO2 and its alloys and −11 to +27% (6 values) in ZrO2 and its alloys."], "members": [{"member": "n = 0 (Hf16Zr16O64)", "r²SCAN+rVV10": 60.2, "r²SCAN": 77.3, "PBEsol": 63.4, "LDA": 46.2, "HSE06": 62.9}, {"member": "n = 1 (Hf15Zr15SrWO64)", "note": "In HSE06 the tetragonal cell has distorted with the cell's own period, and only 57% of the Hf and Zr that could have eight bonds keep them. That can halve its permittivity. The other methods are in a less distorted form. The tetragonal phase's ions don't respond linearly to fields of ±1 MV/cm in r²SCAN+rVV10, so its linear values may hold only for much smaller ones.", "r²SCAN+rVV10": 50.7, "PBEsol": 51.7, "LDA": 43.9, "HSE06": 44.7}, {"member": "n = 2 (Hf14Zr14Sr2W2O64)", "note": "In every method the tetragonal cell has distorted with the cell's own period, and only 43 to 61% of the Hf and Zr that could have eight bonds keep them. That can halve its permittivity.", "r²SCAN+rVV10": 41.5, "r²SCAN": 67.8, "PBEsol": 42.4, "LDA": 35.3, "HSE06": 51.3}], "agreement": {"margin": 0.5, "all methods": {"on_each_member's_sign": {"agree": 3, "disagree": 0}, "on_each_pair's_order": {"agree": 2, "disagree": 1}}, "PBEsol against r²SCAN+rVV10": {"on_each_member's_sign": {"agree": 3, "disagree": 0}, "on_each_pair's_order": {"agree": 3, "disagree": 0}, "mean_difference": 1.7, "mean_absolute_difference_as_percent_of_the_mean_size": 3.3, "mean_absolute_difference_in_changes_between_members_as_percent_of_their_mean_size": 12.3}, "LDA against r²SCAN+rVV10": {"on_each_member's_sign": {"agree": 3, "disagree": 0}, "on_each_pair's_order": {"agree": 3, "disagree": 0}, "mean_difference": -9.0, "mean_absolute_difference_as_percent_of_the_mean_size": 17.7, "mean_absolute_difference_in_changes_between_members_as_percent_of_their_mean_size": 41.7}, "HSE06 against r²SCAN+rVV10": {"on_each_member's_sign": {"agree": 3, "disagree": 0}, "on_each_pair's_order": {"agree": 2, "disagree": 1}, "mean_difference": 2.17, "mean_absolute_difference_as_percent_of_the_mean_size": 12.1, "mean_absolute_difference_in_changes_between_members_as_percent_of_their_mean_size": 84.5}, "r²SCAN against r²SCAN+rVV10": {"on_each_member's_sign": {"agree": 2, "disagree": 0}, "on_each_pair's_order": {"agree": 1, "disagree": 0}, "mean_difference": 21.7, "mean_absolute_difference_as_percent_of_the_mean_size": 42.7, "mean_absolute_difference_in_changes_between_members_as_percent_of_their_mean_size": 49.2}}}, {"quantity": "the monoclinic phase's mean static permittivity", "methods_and_checks": ["DFT, for one domain at 0 K, from structures that the learned potential PET-MAD proposed. Each functional has its own relaxations. Against measurements, the static permittivity of stress-free cells in r²SCAN+rVV10 had errors of −31 to +145% (8 values) in HfO2 and its alloys and −11 to +27% (6 values) in ZrO2 and its alloys."], "members": [{"member": "n = 0 (Hf16Zr16O64)", "r²SCAN+rVV10": 18.5, "r²SCAN": 18.8, "PBEsol": 19.4, "LDA": 18.5, "HSE06": 18.1}, {"member": "n = 1 (Hf15Zr15SrWO64)", "r²SCAN+rVV10": 19.4, "r²SCAN": 19.8, "PBEsol": 20.3, "LDA": 19.2, "HSE06": 19.1}, {"member": "n = 2 (Hf14Zr14Sr2W2O64)", "r²SCAN+rVV10": 20.4, "r²SCAN": 21.5, "PBEsol": 21.5, "LDA": 20.1, "HSE06": 21.1}], "agreement": {"margin": 0.2, "all methods": {"on_each_member's_sign": {"agree": 3, "disagree": 0}, "on_each_pair's_order": {"agree": 3, "disagree": 0}}, "r²SCAN against r²SCAN+rVV10": {"on_each_member's_sign": {"agree": 3, "disagree": 0}, "on_each_pair's_order": {"agree": 3, "disagree": 0}, "mean_difference": 0.6, "mean_absolute_difference_as_percent_of_the_mean_size": 3.1, "mean_absolute_difference_in_changes_between_members_as_percent_of_their_mean_size": 42.1}, "PBEsol against r²SCAN+rVV10": {"on_each_member's_sign": {"agree": 3, "disagree": 0}, "on_each_pair's_order": {"agree": 3, "disagree": 0}, "mean_difference": 0.967, "mean_absolute_difference_as_percent_of_the_mean_size": 5.0, "mean_absolute_difference_in_changes_between_members_as_percent_of_their_mean_size": 10.5}, "LDA against r²SCAN+rVV10": {"on_each_member's_sign": {"agree": 3, "disagree": 0}, "on_each_pair's_order": {"agree": 3, "disagree": 0}, "mean_difference": -0.167, "mean_absolute_difference_as_percent_of_the_mean_size": 0.9, "mean_absolute_difference_in_changes_between_members_as_percent_of_their_mean_size": 15.8}, "HSE06 against r²SCAN+rVV10": {"on_each_member's_sign": {"agree": 3, "disagree": 0}, "on_each_pair's_order": {"agree": 3, "disagree": 0}, "mean_difference": 0.0, "mean_absolute_difference_as_percent_of_the_mean_size": 2.4, "mean_absolute_difference_in_changes_between_members_as_percent_of_their_mean_size": 57.9}}}]}